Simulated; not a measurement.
{"material": "amorphous SiO₂/largely crystalline HfO₂ with an oxide layer of 75% Yb and 25% Ti", "family": "dipole layers between amorphous silica and largely crystalline hafnia", "design": {"dopant": "Ti", "codopant": "Yb", "share": 75}, "added_cations_1e14_per_cm2": {"Ti": 1.81, "Yb": 5.44}, "method": "Learned potentials made this structure. NEP89 quenched the two films, and PET-MAD relaxed them, and then, with every mass set to 25 u, melted the middle of the stack at 5000 K, held it at 3200 K for 4.5 ps, cooled it to 1400 K in 9 ps and then to 100 K, and relaxed it. r²SCAN in VASP at 420 eV (PAW, Γ point, dipole correction) then relaxed it for up to 12 steps, towards 0.12 eV/Å. Atoms tagged 0 stayed where the potentials put them, and those tagged 2 moved as one body. A threshold shift is the vacuum step of a blank, which is the same stack with a layer of HfO₂, less this stack's. The learned potential is poor for open 4f shells, so it melted Lu in place of Yb, and only the DFT relaxation tells the two apart. There Yb is trivalent, with its 4f electrons held in the core, so their levels are left out of the gap. Our DFT code has no PAW file of Eu, Gd or Yb with 4f in the core, so VASP calculated these cells. The undoped ones are our DFT code's.", "check_against_measurements": "This method missed its check: for six elements, differences between mean shifts were 0.32 V off, where 0.25 was allowed and predicting no change gives 0.44. That supports a large change's direction, and not its size. The other quantities are unchecked. Measured with Ti alone, in other stacks: about +0.25 V for 1 nm of its oxide (Maeng et al., Applied Physics Letters 96, 082905, 2010). No measured shift was compared for Yb.", "limits": "There is no silicon channel, gate metal or fixed charge, and the layer was put at the interface by hand. The potentials have no explicit long-range electrostatics. PET-MAD's energies favour large dipoles more than r²SCAN's do, so it probably exaggerates differences between layers. The slab's free faces can set its gap. The melt's height is fixed by an assumed volume for each oxide, which the added thickness mostly repeats.", "note": "This is one small glass. Its step scatters from glass to glass by 0.6 to 1.2 V, depending on the layer, so only the mean of many is a prediction. A state's shares are of its weight inside VASP's PAW spheres, and another division would give other shares.", "zero_of_the_shifts": "The blank only adds HfO₂ to HfO₂, which should shift nothing, yet its vacuum step lies 0.26 ± 0.05 V from that of the stack with no layer, for an unknown cause. So the zero of these shifts is unsure by about that much, and those from the blank were mostly more negative than the measured ones. This layer's mean shift is negative from the blank and positive from the stack with no layer, so the calculation doesn't show which way it moves a threshold.", "threshold_shift_of_all_cells_V": {"mean": -0.137, "standard_error": 0.068, "cells": 126, "mean_from_the_stack_with_no_layer": 0.123}, "r2SCAN": {"vacuum_step_hafnia_less_silica_eV": -0.109, "slab_gap_eV": 3.47, "highest_filled_state_shares": {"O": 0.92, "Si": 0.0, "Hf": 0.07, "Yb": 0.0, "Ti": 0.01}, "lowest_empty_state_shares": {"O": 0.08, "Si": 0.0, "Hf": 0.06, "Yb": 0.01, "Ti": 0.84}, "threshold_shift_V": -0.639, "largest_force_left_eV_per_angstrom": 0.135, "dopants": {"Ti": {"effective_coordination_number": 4.41, "oxygen_bond_angstrom": 1.875, "share_of_its_oxygens_on_Si": 0.2, "share_of_its_oxygens_on_Hf": 0.8}, "Yb": {"effective_coordination_number": 5.04, "oxygen_bond_angstrom": 2.182, "share_of_its_oxygens_on_Si": 0.56, "share_of_its_oxygens_on_Hf": 0.67}}, "Si_O_Si_bridges": 38, "oxygens_on_one_Si": 19, "O_O_bonds": 0}, "structure_from_the_learned_potentials": {"cell_angstrom": [10.5, 10.5, 29.0], "elements": "O Si Si O Si Si O O O O O O O O Si Si O Si O O Si O Si O O O O O O O O O Si Si Si Si O Si O O O O O O O O O Si Si Si O O Si O Si Si Si O O Si O Si O O O O O O O O Si O O O O Hf O Hf Hf O O Hf O O Hf O O O O O O O O O Hf O O O O Hf Hf O Hf Hf Hf O O Hf O Hf O O Hf Hf Hf O Hf O Hf Hf O Hf O O O O O O O O O O O O Hf O O Hf O O Hf Hf O O Yb O O O Yb O O O O O O O O O Ti O Yb Yb Yb Ti Yb", "tags": "001111010100100111101010100001111000001110011111100001000101111000001001212112212111211222221112121212211222212222211212111111122121111222211212111111111111111111111", "positions_angstrom": [[3.792, 8.636, 7.789], [7.759, 6.128, 6.056], [8.79, 1.125, 9.043], [5.419, 9.159, 12.648], [10.4, 8.845, 9.041], [2.142, 9.63, 11.185], [2.529, 9.743, 5.86], [3.977, 5.027, 9.947], [0.84, 8.974, 7.663], [9.68, 7.379, 9.142], [9.82, 1.981, 8.191], [0.315, 0.647, 6.171], [0.835, 9.14, 10.326], [5.934, 2.507, 5.765], [5.158, 8.145, 8.53], [8.605, 2.95, 14.391], [7.792, 4.144, 15.194], [3.112, 1.334, 9.192], [4.255, 1.52, 13.821], [5.305, 6.587, 8.148], [1.823, 9.744, 14.132], [7.894, 6.068, 7.667], [2.92, 4.08, 10.795], [7.062, 10.428, 5.719], [6.476, 3.236, 9.568], [6.581, 5.103, 5.607], [7.075, 1.338, 7.917], [5.059, 8.904, 5.482], [7.426, 7.683, 5.647], [5.249, 8.356, 10.103], [3.077, 8.36, 11.498], [6.109, 0.903, 10.699], [7.815, 3.595, 10.434], [0.003, 4.905, 6.194], [1.467, 10.311, 6.944], [2.9, 5.617, 5.989], [6.392, 8.9, 7.787], [5.436, 4.038, 6.073], [1.608, 4.816, 11.318], [4.91, 6.651, 12.233], [8.562, 2.07, 10.318], [0.161, 3.307, 6.041], [8.515, 2.015, 5.868], [3.84, 3.509, 12.052], [1.729, 10.301, 12.601], [9.808, 3.845, 13.61], [2.7, 2.774, 9.795], [8.287, 7.421, 14.295], [5.967, 1.701, 9.338], [7.073, 1.446, 6.299], [10.377, 5.223, 7.793], [4.625, 1.343, 8.497], [3.629, 8.592, 6.153], [8.749, 4.801, 9.795], [6.535, 8.962, 6.148], [9.963, 1.967, 6.571], [4.356, 5.309, 8.412], [2.226, 3.201, 14.243], [9.2, 5.596, 5.473], [3.681, 3.037, 13.623], [3.004, 0.222, 10.359], [4.698, 8.113, 11.626], [9.214, 10.074, 9.086], [1.372, 5.433, 5.521], [4.016, 4.548, 5.402], [2.956, 5.472, 7.614], [5.168, 4.098, 7.688], [2.117, 0.875, 8.018], [0.84, 8.491, 14.314], [3.246, 7.139, 5.581], [9.157, 5.873, 8.646], [7.64, 1.897, 13.678], [4.344, 7.444, 23.598], [1.009, 7.632, 17.026], [0.846, 10.259, 23.554], [5.665, 0.614, 19.716], [4.493, 9.262, 20.017], [0.846, 3.639, 22.064], [4.346, 8.89, 22.076], [9.676, 2.556, 18.573], [6.098, 5.054, 21.582], [2.768, 5.774, 19.493], [7.945, 3.941, 19.855], [6.476, 4.901, 17.418], [4.345, 3.638, 22.066], [9.734, 2.223, 15.37], [3.944, 2.311, 16.838], [6.098, 10.304, 21.592], [0.845, 5.004, 23.539], [7.843, 10.258, 23.553], [7.848, 5.005, 23.539], [2.596, 5.053, 21.583], [6.2, 7.97, 16.709], [1.152, 5.65, 14.65], [2.544, 9.849, 19.34], [7.843, 2.2, 23.594], [6.032, 2.531, 18.789], [7.843, 7.445, 23.597], [3.246, 8.978, 14.587], [6.094, 6.3, 23.169], [7.446, 9.684, 16.629], [4.343, 2.198, 23.597], [0.846, 8.892, 22.079], [0.672, 3.715, 15.397], [6.008, 4.571, 19.394], [2.596, 2.524, 21.781], [9.596, 7.778, 21.787], [7.845, 8.892, 22.077], [9.594, 10.304, 21.597], [4.878, 8.162, 18.244], [6.094, 7.777, 21.786], [2.595, 10.305, 21.594], [9.595, 6.299, 23.169], [9.594, 1.057, 23.178], [2.595, 6.3, 23.169], [1.489, 0.802, 18.489], [2.592, 2.631, 18.555], [0.845, 2.201, 23.593], [10.264, 7.806, 18.475], [6.095, 1.053, 23.175], [4.99, 6.335, 19.178], [9.91, 4.56, 19.162], [6.257, 9.802, 18.352], [2.925, 4.706, 17.816], [4.15, 3.938, 19.948], [2.928, 7.699, 18.842], [3.74, 1.196, 19.519], [9.594, 2.525, 21.783], [4.349, 10.256, 23.55], [0.771, 8.94, 19.881], [4.346, 5.004, 23.539], [0.744, 6.145, 19.372], [1.207, 3.687, 19.824], [7.712, 0.926, 19.925], [2.009, 7.261, 15.452], [9.596, 5.053, 21.581], [6.093, 2.525, 21.782], [7.844, 3.64, 22.064], [2.596, 7.779, 21.786], [1.315, 2.737, 16.941], [3.818, 0.571, 15.895], [2.595, 1.055, 23.176], [8.792, 6.302, 18.448], [0.845, 7.445, 23.598], [6.061, 5.117, 13.028], [7.98, 1.106, 17.098], [5.659, 10.337, 15.361], [1.8, 0.409, 15.262], [5.312, 8.162, 14.728], [7.44, 4.078, 11.882], [9.859, 4.588, 16.978], [3.94, 6.625, 15.786], [6.811, 6.67, 14.18], [4.748, 4.056, 14.356], [3.638, 9.723, 17.426], [9.267, 9.337, 17.5], [8.888, 6.786, 15.691], [9.172, 6.985, 13.031], [7.891, 2.112, 18.685], [7.861, 8.956, 14.679], [6.077, 0.687, 12.973], [10.324, 1.061, 17.134], [0.161, 5.538, 12.742], [8.256, 5.409, 16.631], [4.557, 4.592, 16.421]]}, "structure_after_r2SCAN": {"cell_angstrom": [10.5, 10.5, 29.0], "elements": "O Si Si O Si Si O O O O O O O O Si Si O Si O O Si O Si O O O O O O O O O Si Si Si Si O Si O O O O O O O O O Si Si Si O O Si O Si Si Si O O Si O Si O O O O O O O O Si O O O O Hf O Hf Hf O O Hf O O Hf O O O O O O O O O Hf O O O O Hf Hf O Hf Hf Hf O O Hf O Hf O O Hf Hf Hf O Hf O Hf Hf O Hf O O O O O O O O O O O O Hf O O Hf O O Hf Hf O O Yb O O O Yb O O O O O O O O O Ti O Yb Yb Yb Ti Yb", "tags": "001111010100100111101010100001111000001110011111100001000101111000001001212112212111211222221112121212211222212222211212111111122121111222211212111111111111111111111", "positions_angstrom": [[3.792, 8.636, 7.789], [7.759, 6.128, 6.056], [8.774, 1.118, 9.034], [5.38, 9.064, 12.528], [10.355, 8.858, 9.005], [2.073, 9.68, 11.116], [2.529, 9.743, 5.86], [4.044, 5.042, 9.958], [0.84, 8.974, 7.663], [9.673, 7.381, 9.116], [9.82, 1.981, 8.191], [0.315, 0.647, 6.171], [0.753, 9.242, 10.279], [5.934, 2.507, 5.765], [5.158, 8.145, 8.53], [8.752, 2.814, 14.142], [7.918, 3.893, 15.055], [3.113, 1.361, 9.166], [4.334, 1.291, 13.603], [5.305, 6.587, 8.148], [1.821, 9.496, 13.992], [7.894, 6.068, 7.667], [2.959, 4.061, 10.73], [7.062, 10.428, 5.719], [6.474, 3.186, 9.574], [6.581, 5.103, 5.607], [7.075, 1.338, 7.917], [5.059, 8.904, 5.482], [7.426, 7.683, 5.647], [5.233, 8.258, 10.099], [2.977, 8.373, 11.316], [6.213, 0.765, 10.615], [7.832, 3.561, 10.418], [0.003, 4.905, 6.194], [1.467, 10.311, 6.944], [2.9, 5.617, 5.989], [6.392, 8.9, 7.787], [5.436, 4.038, 6.073], [1.667, 4.81, 11.241], [4.605, 6.641, 12.3], [8.6, 2.062, 10.315], [0.161, 3.307, 6.041], [8.515, 2.015, 5.868], [3.932, 3.42, 11.914], [1.67, 10.263, 12.563], [9.904, 3.793, 13.401], [2.706, 2.832, 9.672], [8.288, 7.223, 13.916], [5.984, 1.647, 9.332], [7.073, 1.446, 6.299], [10.377, 5.223, 7.793], [4.625, 1.343, 8.497], [3.629, 8.592, 6.153], [8.738, 4.772, 9.756], [6.535, 8.962, 6.148], [9.963, 1.967, 6.571], [4.356, 5.309, 8.412], [2.258, 2.901, 13.969], [9.2, 5.596, 5.473], [3.741, 2.796, 13.448], [2.964, 0.306, 10.371], [4.559, 8.068, 11.569], [9.16, 10.06, 8.996], [1.372, 5.433, 5.521], [4.016, 4.548, 5.402], [2.956, 5.472, 7.614], [5.168, 4.098, 7.688], [2.117, 0.875, 8.018], [0.982, 8.121, 13.988], [3.246, 7.139, 5.581], [9.157, 5.873, 8.646], [7.806, 1.761, 13.402], [4.506, 7.126, 23.21], [1.1, 7.442, 16.753], [1.009, 9.94, 23.165], [5.844, 0.331, 19.358], [4.654, 8.947, 19.654], [1.008, 3.32, 21.675], [4.509, 8.572, 21.688], [9.825, 2.322, 18.181], [6.26, 4.735, 21.194], [2.901, 5.507, 19.16], [8.092, 3.648, 19.51], [6.624, 4.682, 17.15], [4.508, 3.319, 21.678], [9.9, 2.035, 15.061], [4.052, 2.048, 16.557], [6.26, 9.985, 21.204], [1.008, 4.686, 23.15], [8.006, 9.939, 23.165], [8.01, 4.686, 23.15], [2.758, 4.734, 21.194], [6.373, 7.681, 16.396], [1.375, 5.418, 14.504], [2.714, 9.562, 18.999], [8.006, 1.882, 23.206], [6.197, 2.24, 18.416], [8.006, 7.126, 23.209], [3.308, 8.833, 14.402], [6.257, 5.982, 22.78], [7.601, 9.392, 16.353], [4.506, 1.88, 23.208], [1.008, 8.573, 21.691], [0.796, 3.518, 15.193], [6.165, 4.255, 19.073], [2.759, 2.205, 21.393], [9.758, 7.459, 21.399], [8.008, 8.573, 21.689], [9.757, 9.986, 21.209], [5.017, 7.843, 17.909], [6.257, 7.459, 21.398], [2.757, 9.986, 21.206], [9.757, 5.98, 22.78], [9.756, 0.738, 22.79], [2.758, 5.981, 22.78], [1.649, 0.528, 18.196], [2.726, 2.34, 18.275], [1.008, 1.882, 23.205], [10.386, 7.53, 18.222], [6.257, 0.734, 22.787], [5.092, 6.001, 18.823], [10.049, 4.28, 18.837], [6.403, 9.498, 18.018], [2.98, 4.453, 17.49], [4.287, 3.608, 19.558], [3.07, 7.412, 18.478], [3.921, 0.884, 19.163], [9.757, 2.207, 21.395], [4.512, 9.938, 23.162], [0.949, 8.654, 19.548], [4.509, 4.685, 23.151], [0.888, 5.863, 19.036], [1.329, 3.388, 19.499], [7.883, 0.625, 19.525], [2.179, 7.037, 15.266], [9.759, 4.734, 21.193], [6.256, 2.206, 21.394], [8.007, 3.321, 21.676], [2.758, 7.46, 21.398], [1.458, 2.472, 16.665], [3.902, 0.309, 15.648], [2.758, 0.736, 22.788], [8.906, 6.052, 18.181], [1.008, 7.126, 23.209], [5.815, 4.983, 12.726], [8.181, 0.797, 16.707], [5.751, 10.141, 15.12], [1.74, 0.072, 15.21], [5.386, 7.946, 14.484], [7.422, 4.06, 11.843], [10.034, 4.423, 16.691], [4.101, 6.441, 15.614], [6.826, 6.461, 13.79], [4.786, 3.82, 14.2], [3.806, 9.432, 17.116], [9.366, 8.996, 17.21], [8.945, 6.554, 15.274], [9.181, 6.919, 12.629], [8.057, 1.828, 18.274], [7.86, 8.76, 14.329], [6.247, 0.455, 12.97], [10.537, 0.776, 16.765], [0.268, 5.557, 12.675], [8.372, 5.221, 16.361], [4.676, 4.371, 16.229]]}, "run_times": ["melt and quench of 2 cells with the learned potential PET-MAD, 64 runs (165 atoms): 2,220 to 6,643 s each on 4 vCPUs (AMD EPYC, Intel Xeon).", "r²SCAN relaxation in VASP, 127 runs (165 atoms): 1,233 to 15,288 s each on 16 vCPUs (AMD EPYC, Intel Xeon).", "HSE06 single point in VASP, 4 runs (165 atoms): 1,239 to 1,842 s each on 16 vCPUs (AMD EPYC, Intel Xeon)."]}